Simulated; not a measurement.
{"formula": "Ba2CdSi2O7", "space_group": "P-42_1m", "property": "refractive index and optical absorption", "method": {"name": "r²SCAN by independent particles, moved to HSE06's gap, without excitons, local fields, phonons or spin–orbit coupling", "program": "dft", "known_error": "In our tests on 54 crystals with direct gaps over 1.2 eV, it missed the refractive index measured below the gap by 3% on average, while Abbe numbers were about a quarter too high, and absorption near the edge was often only half the measured."}, "notes": ["The remaining notes are on the crystal's structure and ground state.", "The gap in r²SCAN is typically 20 to 30% too narrow, by our tests."], "values": {"refractive_index_at_long_wavelengths": 1.69, "electronic_permittivity": 2.86, "refractive_index_at_589_nm": 1.71, "birefringence_at_long_wavelengths": 0.004, "birefringence_at_589_nm": 0.006, "abbe_number": 54, "onset_of_direct_absorption_at_1_per_μm_eV": 5.68, "onset_above_band_gap_eV": 0.62, "onset_of_direct_absorption_at_10_per_μm_eV": 6.38, "direct_absorption_at_589_nm_per_μm": 0, "efficiency_of_an_ideal_solar_cell_0.5_μm_thick_by_direct_absorption_percent": 0.0}, "structure": {"cell": {"a": 8.499, "c": 5.382}, "sites": [["Ba", "4e", 0.1655, 0.6655, 0.4904], ["Cd", "2a", 0, 0, 0], ["Si", "4e", 0.3669, 0.8669, 0.0549], ["O", "2c", 0, 0.5, 0.8578], ["O", "4e", 0.3585, 0.8585, 0.7576], ["O", "8f", 0.0757, 0.2076, 0.8008]], "relaxed_in": "r²SCAN", "starting_structure": "a guess, made by putting other elements into another crystal's structure, and relaxing or resizing it with learned potentials"}, "ground_state": {"method": "r²SCAN", "program": "dft", "energy_above_hull_meV_per_atom": 0, "magnetic_order": "none"}, "notes_on_the_results": {"notes": ["Every transition is moved up by 1.13 eV, which makes the least direct gap 5.44 eV, as in HSE06. The band gap in HSE06 is 5.05 eV, and without phonons nothing is absorbed between the two.", "The transition across r²SCAN's least direct gap, at Γ, is weak: its Kane energy 2|p|²/m is 0.65 eV, as a mean over polarisations (0.97 across c and 0.00 along c). That is summed over the 3 transitions within about 0.03 eV of the lowest. The first transition at that point whose mean Kane energy is 1 eV or more lies 0.71 eV higher.", "Some polarisation reaches 1 per μm at 5.56 eV, and at 5.72 eV all of them do, a spread of 0.16 eV. By axis, it is first reached at 5.56 eV across c and 5.72 eV along c.", "Up to 12 eV, the mean ε₂, smoothed by 0.1 eV, has peaks of 1.1 at 6.8 eV, 3.0 at 9.5 eV and 3.0 at 10.9 eV.", "The onsets share the error of HSE06's gap. In our tests on crystals other than halides to which it gave 4 to 6 eV, HSE06 missed 14 measured band gaps by 0.4 eV on average, nearly always too narrow, and 28 edges of absorption by as much, either way."]}, "run_times": {"this_property": ["HSE06 single point (24 atoms, 16 k-points): 23 s on 16 vCPUs (Intel Xeon).", "r²SCAN single point with independent-particle optics (24 atoms, 54 k-points, 190 bands, k·p interpolation between the k-points): 97 s on 4 vCPUs (Intel Xeon).", "r²SCAN single point with independent-particle optics (24 atoms, 54 k-points, 1 k-point for the optics, 65 empty bands): 45 s on 4 vCPUs (Intel Xeon).", "Together these used 16 vCPU-minutes."]}}